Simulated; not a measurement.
{"formula": "Mg2ZnSnF8", "space_group": "Cmmm", "property": "effective masses", "method": {"name": "r²SCAN without spin–orbit coupling or phonons, as the bare bands' conductivity masses, averaged over each edge's carriers at 300 K", "program": "The DFT code and BoltzTraP2 26.3.1", "known_error": "In our tests against HSE06 with spin–orbit coupling, r²SCAN's mean masses were 8% off for the electrons of 12 semiconductors and 13% off for the holes of nine, which were mostly too light."}, "notes": ["A carrier's mass is the harmonic mean over directions.", "The distance to the next band is the least at one k-point, among the states within 0.1 eV of the edge.", "Spin–orbit coupling on its heavy atoms can change the masses markedly.", "Coordinates of k are in the reciprocal axes of the conventional cell.", "The remaining notes are on the crystal's structure and ground state.", "The gap of a halide in r²SCAN is typically 25 to 35% too narrow, by our tests."], "structure": {"cell": {"a": 6.832, "b": 6.98, "c": 6.494}, "sites": [["Mg", "4k", 0, 0, 0.2362], ["Zn", "2b", 0.5, 0, 0], ["Sn", "2c", 0.5, 0, 0.5], ["F", "4i", 0, 0.1946, 0], ["F", "4j", 0, 0.1689, 0.5], ["F", "8o", 0.2877, 0, 0.216]], "relaxed_in": "r²SCAN", "starting_structure": "a calculated one from the Alexandria database"}, "values": {"electron_mass_mₑ": 0.75, "electron_masses_by_direction_mₑ": {"along c": 0.57, "along b": 0.89, "along a": 0.91}, "electron_density_of_states_mass_mₑ": 0.76, "effective_density_of_conduction_states_at_300_K_per_cm3": 1.7e+19, "conduction_bottom_at": "zone-boundary point k = (0, 0, 0.5)", "distance_to_the_next_conduction_band_eV": 1.17, "hole_mass_mₑ": 1.8, "hole_masses_by_direction_mₑ": {"along b": 0.82, "along c": 2.2, "along a": 35}, "hole_density_of_states_mass_mₑ": 5.8, "effective_density_of_valence_states_at_300_K_per_cm3": 3.5e+20, "valence_top_at": "zone-boundary point k = (0.5, 0.5, 0.5)", "distance_to_the_next_valence_band_eV": 2.69}, "ground_state": {"method": "r²SCAN", "program": "dft", "energy_above_hull_meV_per_atom": 103, "magnetic_order": "none"}, "run_times": {"this_property": ["r²SCAN single point with band energies (12 atoms, 72 k-points, bands at 75 k-points): 13 s on 4 vCPUs (AMD EPYC).", "r²SCAN single point with band energies, 4 runs (12 atoms, 72 k-points): from 9 s to 13 s (both of those: bands at 320 k-points) on 16 vCPUs (AMD EPYC), summing to 44 s.", "BoltzTraP2, band interpolation and Boltzmann transport (12 atoms, 2 bands, 586 irreducible k-points): 6 s on 4 vCPUs (AMD EPYC).", "Together these used 13 vCPU-minutes."]}}